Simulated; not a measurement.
{"formula": "TiGeO4", "space_group": "I-4m2", "property": "a calculation that gave no result", "of": {"calculation": "a search for hops corrected by DFT", "settings": {"ion": "Ti", "by": "interstitial", "directions": 3}}, "method": {"name": "a search for hops corrected by DFT, for the crystal as relaxed in r²SCAN", "program": "UPET 0.3.1, and the DFT code"}, "notes": ["The remaining notes are on the crystal's structure and ground state.", "The gap in r²SCAN is typically 20 to 30% too narrow, by our tests."], "structure": {"cell": {"a": 3.702, "c": 9.611}, "sites": [["Ti", "2a", 0, 0, 0], ["Ge", "2c", 0, 0.5, 0.25], ["O", "4e", 0, 0, 0.2089], ["O", "4f", 0, 0.5, 0.0539]], "relaxed_in": "r²SCAN", "starting_structure": "a calculated one from the Alexandria database"}, "ground_state": {"method": "r²SCAN", "program": "dft", "energy_above_hull_meV_per_atom": 57, "magnetic_order": "none"}, "notes_on_the_results": {"notes": ["No barrier is given for interstitial Ti in all three directions, since DFT didn't settle the saddle in 10 steps from the learned potential's structure. The search ran in the learned potential PET-MAD, in a supercell of 54 atoms that repeats every 9.2 Å, with the crystal's lattice held. The interstitial is made by adding Ti⁴⁺, against a uniform background charge. A real interstitial may take a lower charge than that. As the potential relaxes it in this supercell, without DFT, the interstitial can rest in several forms. Form A is at (0.50, 0.00, 0.32), with 5 O at 1.91 to 2.00 Å, 4 Ge at 2.87 Å and 2 Ti at 2.59 Å. Form B, which is 0.26 eV higher, is at (0.00, 0.00, 0.50), with 5 O at 1.87 to 2.06 Å, 1 more O at 2.66 Å and 4 Ti at 2.72 Å. In r²SCAN, form A is the lowest, and form B is 1.17 eV higher. Energies are counted from the interstitial's lowest form, and the potential's values, in the same supercell, are in brackets. Those values, all of the potential's other figures below and the lengths of the hops come from structures that the potential relaxed and DFT didn't. The interstitial's hops calculated in r²SCAN are one from form A to form A, of 1.44 Å along c, with its saddle at 0.46 eV (1.05); one from form A to form B, of 2.42 Å in the bc plane, at 1.90 eV (1.00). DFT's steps broke off before they had settled the saddle at 0.46 eV, so that energy is only the last step's, and is no result. The potential's own energies, on structures that it relaxed and DFT didn't, give 1.05 eV in this supercell. Taken as they stand, DFT's give a path in all three directions at 1.90 eV. That figure comes from a run that broke down, so it is no result. The potential's own figures are also in doubt, since the interstitial's forms shift against each other by 0.63 eV between supercells of 54 and 324 atoms. Within one search, any second potential only recalculates the energies, with no atom moved, and its figures aren't given here."]}, "run_times": {"this_calculation": ["The learned potential PET-MAD, relaxations and nudged elastic bands for an interstitial's hops, then single points of the smaller cell in PET-OMat (55 atoms, at least 2 paths, minima and saddles relaxed again with 325 atoms): 4.8 min on 16 vCPUs (AMD EPYC).", "The learned potential PET-MAD, finite-difference Hessian to precondition DFT's steps, 4 runs (55 atoms): 37 to 43 s each on 4 vCPUs, summing to 2.6 min.", "r²SCAN single point, 31 runs (55 atoms, 1 k-point, charged cell): 7 to 29 s each on 4 vCPUs (Intel Xeon), summing to 6.4 min.", "Together these used 1.9 vCPU-hours."]}}